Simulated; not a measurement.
{"formula": "Cd3ZnTe4", "space_group": "I-42m", "property": "point defect", "of": {"defect": "Cd on Zn's site"}, "method": {"name": "r²SCAN+rVV10 supercell at one k-point, searched from several starting structures in PBEsol, corrected for its size, and set against HSE06's band edges", "program": "VASP 6.6.1, with our DFT code for the band edges and the permittivity, and pydefect 0.10.1 for the correction", "known_error": "This sort of defect wasn't checked systematically, but donors' levels deeper than 0.1 eV were 0.4 eV from measured ones on average, and anion vacancies' 0.6 eV; formation energies were 0.5 eV off for Schottky and Frenkel pairs, nearly all in halides, and a like calculation of neutral oxygen vacancies was 0.8 eV off."}, "notes": ["Charges from +2 to −2 were calculated, in a supercell of 48 atoms whose images lie 12.0 Å apart. There, at one mean-value k-point, away from Γ, VASP relaxed 13 defect structures with PBEsol, and then, with r²SCAN+rVV10, the best at each charge that the defect held. A relaxation stops, often at its first step in the second functional, once it is predicted to gain under 4 meV more in the first or 8 meV in the second, and that gain is counted. One that runs out of steps may have up to 50 meV left. The size correction (after Kumagai and Oba) uses a static permittivity of 10.4 to 10.5 by axis.", "An electron that might trap itself beside it wasn't sought. Only the nearest neighbours are listed, so longer bonds may be left out.", "The remaining notes are on the crystal's structure and ground state.", "The gap in r²SCAN+rVV10 is typically 20 to 30% too narrow, by our tests.", "With spin–orbit coupling a gap in r²SCAN+rVV10 is usually too narrow, so it needn't be nearer the real one than the gap without."], "caution": "Some of these results are doubtful; see the notes after them.", "values": {"host_band_gap_eV": 1.71, "stable_charges": [0], "transition_levels": [], "formation_energy_with_fermi_level_at_valence_band_top_eV": {"0": 0.03}, "formation_energy_with_fermi_level_in_mid_gap_eV": 0.03, "growth_for_these_energies": {"favours_the_defect": "most", "chemical_potentials_from_elements_at_0_K_eV": {"Cd": 0.0, "Zn": -0.04}, "in_equilibrium_with": ["solid CdTe from the Materials Project"]}}, "structure": {"cell": {"a": 6.409, "c": 12.79}, "sites": [["Cd", "2a", 0, 0, 0], ["Cd", "4d", 0, 0.5, 0.25], ["Zn", "2b", 0, 0, 0.5], ["Te", "8i", 0.2377, 0.2377, 0.3803]], "relaxed_in": "r²SCAN+rVV10", "starting_structure": "a calculated one from the Alexandria database"}, "ground_state": {"method": "r²SCAN+rVV10", "program": "our DFT code", "energy_above_hull_meV_per_atom": 4, "magnetic_order": "none"}, "notes_on_the_results": {"notes": ["Aligned by the mean electrostatic potential, HSE06's valence-band top lies 0.23 eV below r²SCAN+rVV10's, and its conduction-band bottom 0.19 eV above r²SCAN+rVV10's, whose gap is 1.29 eV with the supercell's settings. These values leave out spin–orbit coupling, which narrows the ground state's gap by 0.27 eV. Unless it is said below, a deep level stays put while those edges move, so its depth changes by that edge's shift.", "The defect is neutral at every Fermi level, with no level in the gap.", "At a charge of 0, it has 4 Te at 2.79 Å, where Zn had 4 Te at 2.64 Å.", "These energies put the crystal 4 meV per atom above its competing phases of other formulas, which is within the functional's error, so it is taken as level with them, which narrows the chemical potentials' range or fixes them.", "With the Fermi level at the valence-band top, the formation energy is 1.23 eV at a charge of +2. By these runs that charge is never stable, and in a larger cell the defect may not keep it."]}, "run_times": {"this_property": ["Our DFT code, r²SCAN single point, 2 runs (8 atoms): 5 s (32 k-points) and 12 s (147 k-points) on 4 vCPUs (Intel Xeon).", "Our DFT code, r²SCAN single point with band energies, 3 runs (8 atoms): from 6 s (32 k-points, bands at 3 k-points) to 19 s (32 k-points, bands at 39 k-points) on 4 vCPUs, summing to 40 s.", "Our DFT code, HSE06 single point (8 atoms, 75 k-points): 46 s on 16 vCPUs (Intel Xeon).", "Our DFT code, r²SCAN DFPT Γ-point phonons, permittivity and Born charges with their ground state (8 atoms, 5×5×5 k-mesh, 7×7×7 k-mesh for the density and further k-points of its own for the field's response): 4.1 min on 4 vCPUs (Intel Xeon 6975P-C).", "pydefect, finite-size charge corrections, 13 runs: 2 to 3 s each on 4 vCPUs (AMD EPYC), summing to 38 s.", "Its runs, timed or not, include those on the perfect crystal, and any on an element, but not those behind its hull of competing phases."]}}